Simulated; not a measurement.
{"formula": "Y2CoP", "space_group": "P2_1/m", "property": "magnetic ground state among collinear orders", "method": {"name": "r²SCAN", "program": "dft", "known_error": "On metals of V to Ni other than oxides and halides in our tests, it told rightly whether a magnet has a net moment or is an antiferromagnet in 82 of 96, made strong magnets' net moments 14% too large on average, and gave moments to 13 of 22 that have no magnetic order. Its competing phases and elements may have used any of our builds. Put on one zero, their energies agreed within 0.13 meV per atom in nine of ten, but about one magnetic run in fifty ended in another state."}, "notes": ["The moments are spins alone, and a site's is that within a sphere whose radius is about 0.4 of its atom's shortest bond.", "A label such as Y1 counts that element's sites, in the structure's order.", "r²SCAN puts the magnetic metals Cr, Fe and Co too low in energy beside many of their compounds, so one that has been made can seem unstable, most of all where that element is among its competing phases.", "Plain r²SCAN's moments in the antiferromagnetic metals that we tested were about right where the measured ones are large, but 1 to 2 μB too high where those are about 2 μB or less. Plain r²SCAN also gives moments, small or large, to many metals that have no magnetic order."], "caution": "Some of these results are doubtful; see the notes after them.", "structure": {"cell": {"a": 5.616, "b": 3.839, "c": 8.201, "beta": 111.3}, "sites": [["Y", "2e", 0.2234, 0.25, 0.4229], ["Y", "2e", 0.2228, 0.25, 0.934], ["Co", "2e", 0.6317, 0.25, 0.7782], ["P", "2e", 0.6494, 0.25, 0.2917]], "relaxed_in": "r²SCAN", "starting_structure": "a calculated one from the Alexandria database"}, "values": {"magnetic_order": "antiferromagnetic", "kind_of_order_is_decided_in_this_method": true, "net_moment_μB_per_formula_unit": 0.0, "site_moments_μB": {"Y1": [0.08, -0.08], "Y2": [0.2, -0.2], "Co": [1.41, -1.41]}, "list_of_orders": [{"order": "the ground state's order (spins opposed in none of the Co–Co pairs at 3.83 Å, all at 4.64 Å, none at 4.79 Å and all at 7.15 Å)", "energy_meV_per_magnetic_atom": -20}, {"order": "spins opposed in none of the Co–Co pairs at 3.83 Å, half at 4.64 Å, half at 4.79 Å and all at 7.15 Å", "energy_meV_per_magnetic_atom": -15.7}, {"order": "spins opposed in none of the Co–Co pairs at 3.83 Å, none at 4.64 Å, all at 4.79 Å and none at 7.15 Å", "energy_meV_per_magnetic_atom": -15.1}, {"order": "spins opposed in none of the Co–Co pairs at 3.83 Å, all at 4.64 Å, all at 4.79 Å and all at 7.15 Å", "energy_meV_per_magnetic_atom": -10.0}, {"order": "parallel spins on Co", "energy_meV_per_magnetic_atom": 0}, {"order": "spins opposed in all of the Co–Co pairs at 3.83 Å, half at 4.64 Å, half at 4.79 Å and half at 7.15 Å", "energy_meV_per_magnetic_atom": 134}]}, "ground_state": {"method": "r²SCAN", "program": "dft", "energy_above_hull_meV_per_atom": 140}, "notes_on_the_results": {"notes": ["By their coarse meshes of k-points, the list's energies can be several meV off.", "Spins are parallel out to 3.84 Å, and opposed in all of the Co–Co pairs at 4.67 Å and in none at 4.80 Å. The spins form (001) layers 3.4 to 4.3 Å apart, two up and two down.", "This is the lowest state found from 13 collinear starts. The list's distances and energies, per Co, are from rougher runs with fewer k-points, on the structure relaxed from parallel spins. With the two compared states relaxed and with the full k-points, this state lies 23 meV per Co below the state whose large Co spins are parallel. The list leaves out further states, from −7.4 up."]}}